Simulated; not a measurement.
{"formula": "Ba2Cu2SeSF2", "space_group": "P4mm", "property": "lattice thermal conductivity", "of": {"temperature_K": 300}, "method": {"name": "the phonons' Boltzmann equation with three-phonon, four-phonon and isotope scattering, and wave-like tunnelling between branches, on forces from r²SCAN", "program": "The DFT code, phono3py 4.13 and FourPhonon 1.3, with our own scripts for the force constants", "known_error": "In our tests near 300 K, some in PBEsol, crystals that were too anharmonic for this method or had imaginary modes came out at 0.3 to 4 times the measured value."}, "notes": ["Se and S are ordered here on sites with like surroundings, over which a real sample may mix them at random. The conductivity is the ordered model's. Scattering by disorder is left out, so the disordered alloy's may be several times lower, above all where it mixes unlike masses.", "Wavevectors q are in the reciprocal axes of the conventional cell.", "The remaining notes are on the crystal's structure and ground state.", "r²SCAN puts Cu's and Ag's filled d levels too high, so such a compound's gap is typically 0.6 to 1.1 eV too narrow, and can close."], "caution": "Some of these results are doubtful; see the notes after them.", "structure": {"cell": {"a": 4.154, "c": 9.145}, "sites": [["Ba", "1a", 0, 0, 0], ["Ba", "1b", 0.5, 0.5, 0.3496], ["Cu", "2c", 0.5, 0, 0.6883], ["Se", "1a", 0, 0, 0.5295], ["S", "1b", 0.5, 0.5, 0.8239], ["F", "2c", 0.5, 0, 0.1744]], "relaxed_in": "r²SCAN", "starting_structure": "a calculated one from the Open Quantum Materials Database"}, "values": {"conductivity_W_per_m_K": null}, "ground_state": {"method": "r²SCAN", "program": "dft", "energy_above_hull_meV_per_atom": 3, "magnetic_order": "none"}, "notes_on_the_results": {"notes": ["The conductivity isn't settled, since at 300 K the calculated widths of its phonons are on average 23.8% of their frequencies, counting none as over 100%, and we trust this perturbation theory only up to 8%. Without four-phonon scattering, whose calculated rates are unsure once they are so high, the mean width would be 11.5%. The fitted force constants give no imaginary phonon.", "The solution itself came to 0.55 W/(m K), as a mean over directions. That and the figures below may be far off, and count as no values. In our tests, crystals that were too anharmonic mostly came out at 0.4 to 0.9 times their measured conductivities, but CuI at 4 times. The force constants were fitted to the forces in 140 randomly displaced supercells, with Born charges found by perturbation theory with r²SCAN.", "By direction, the solution came to 0.67 W/(m K) in the plane of a and b, and 0.31 along c.", "The heat capacity is 1.99 MJ/(m³ K). In displacements as large as classical thermal motion's, the cubic forces are 25% of the harmonic ones. The strongest bonds set that figure, which says little of a loosely held atom. Over all the modes, most of which carry little heat, the phonons' widths are on average 23.8% of their frequencies, and would be 11.5% without four-phonon scattering. Four-phonon collisions make 35% of the scattering of those that carry the heat.", "Half of the heat is carried by phonons below 124 cm⁻¹, and nine tenths below 290, in a spectrum that reaches 364. Half is carried by free paths of over 1.1 nm, in modes that hold 6.4% of the heat capacity. Half is carried by phonons that are faster than 1.5 km/s, and half by those that live longer than 0.72 ps. These medians follow whichever modes still carry the heat, so more scattering can raise them. Those figures are of the mean over directions. In the worst one, half of the heat is carried by modes that hold 0.57% of the heat capacity, and the carriers' velocities have a median component that way of 1.3 km/s, and their lifetimes a median of 0.69 ps. In the best, those are 4.4%, 1.3 km/s and 0.72 ps.", "By frequency, in steps of 50 cm⁻¹ from zero, the shares of the heat are 13, 27, 14, 4, 21, 14 and 7%. By branch, counted from the lowest at each wavevector, the first 6 carry 6, 5, 3, 3, 4 and 3%, and the other 18 together 76%.", "These are the 8 modes with the largest shares of the heat on this mesh of 1,183 wavevectors, each with its number of equivalent wavevectors, its frequency, speed and lifetime, and their joint share: branch 24 at q = (1/13, 0, 1/7), ×8, 320 cm⁻¹, 8.6 km/s, 0.49 ps, 1.9%; branch 1 at q = (1/13, 0, 0), ×4, 11 cm⁻¹, 1.8 km/s, 8.4 ps, 1.5%; branch 2 at q = (1/13, 0, 1/7), ×8, 16 cm⁻¹, 1.9 km/s, 3.8 ps, 1.3%; branch 7 at q = (2/13, 1/13, 2/7), ×16, 70 cm⁻¹, 2.6 km/s, 1.00 ps, 0.9%; branch 24 at q = (1/13, 1/13, 2/7), ×8, 326 cm⁻¹, 5.7 km/s, 0.52 ps, 0.8%; branch 21 at q = (4/13, 3/13, 2/7), ×16, 232 cm⁻¹, 2.3 km/s, 1.4 ps, 0.8%; branch 2 at q = (1/13, 0, 0), ×4, 14 cm⁻¹, 2.5 km/s, 2.4 ps, 0.8%; branch 24 at q = (1/13, 0, 2/7), ×8, 340 cm⁻¹, 5.9 km/s, 0.42 ps, 0.8%. The modes nearest Γ also stand for the longer waves that the mesh misses, so their shares, and those of the lowest frequencies, depend on the mesh. The four-phonon rates are sampled at random, so the lifetime and share of a mode that is scattered mostly that way can be far off.", "It would be 104% higher without four-phonon scattering, the same with one isotope of each element, and the same by relaxation times, which treat every collision as resisting the flow. The rise without four-phonon scattering is more than those collisions' share suggests, partly since it rests on modes with little other scattering, which are sampled coarsely. Tunnelling between modes gives 42% of it, or 0.23 W/(m K), which is left out of the shares of the heat above. In grains of 100 nm, whose walls scatter every phonon, it is 0.54 W/(m K), or 98% as much. That includes 0.23 W/(m K) of tunnelling, which was calculated again with the walls' scattering added to the modes' widths. Of the heat in those grains, tunnelling aside, half is carried below 124 cm⁻¹ and nine tenths below 290, and the lowest three branches carry 13%. With tunnelling, the conductivity within such a grain is 0.66 W/(m K) along a, 0.66 along b and 0.31 along c. Tunnelling isn't calculated again for the mean values without four-phonon scattering and with one isotope of each element, but is held at 0.23 W/(m K).", "By the fitted force constants, the lowest optical mode at Γ is 30 cm⁻¹, moving the atoms mostly perpendicular to c, with 80% of its kinetic energy on Cu; and the lowest mode of the waves that double the cell, at Z, is 24 cm⁻¹, moving the atoms mostly perpendicular to c, with 61% of its kinetic energy on Cu, 19% on Ba and 10% on Se. Under 40 cm⁻¹ the fit can be off by tens of cm⁻¹, and can hide a weak instability. A mode can be low because its atoms are heavy, so these shares needn't show which atom is held most loosely.", "At 300 K its phonons are strongly damped. Heat then also shifts their frequencies, which is left out, and can change the value by a third or more.", "A separate calculation of its harmonic spectrum, by frozen waves, found no imaginary mode at its own wavevectors."]}, "run_times": {"this_property": ["Drawing of randomly displaced supercells: 1 s on 4 vCPUs (AMD EPYC).", "r²SCAN single point, 130 runs: from 15 s (24 atoms, 12 k-points) to 33 s (40 atoms, 2×2×2 k-mesh) on 4 vCPUs (AMD EPYC), summing to 53 min.", "r²SCAN single point, 14 runs: from 11 s (40 atoms, 12 k-points) to 25 s (40 atoms, 3×3×3 k-mesh) on 16 vCPUs, summing to 3.5 min.", "r²SCAN DFPT permittivity and Born charges with their ground state (8 atoms, 100 k-points, further k-points of its own for the field's response): 50 s on 4 vCPUs (AMD EPYC).", "phono3py and FourPhonon, phonon Boltzmann transport with three-phonon scattering and randomly sampled four-phonon processes, after a fit of force constants to given forces (8 atoms, 1,183 three-phonon q-points): 2.5 min on 16 vCPUs (Intel Xeon).", "Together these used 5.1 vCPU-hours."]}}